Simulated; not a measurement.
{"formula": "Ba3Al2P4", "space_group": "Pnma", "property": "surface energy and band edges", "of": {"face": "(0 0 1)", "termination": "Ba, with P at 0.75 Å beneath it as cut"}, "method": {"name": "r²SCAN+rVV10 on a slab, with HSE06 for the band edges that are marked so", "program": "dft", "known_error": "In our tests on ten faces, ionisation energies were on average 0.4 eV off in HSE06 and 0.8 in r²SCAN, and up to 1.1 and 1.7 too low (MgO), and seven faces' affinities 0.3 and 0.4 eV off on average, and up to 0.9 and 1.2; the surface energy is untested."}, "notes": ["The band edges are the crystal's own, and leave out the face's states in the gap.", "The cut breaks 16.7 Ba–P (3.16 to 3.38 Å) bonds per nm², for the two new faces together.", "The slab is bare and stoichiometric. A learned potential (PET-OMat) chose its cut and starting positions, from which r²SCAN+rVV10 relaxed it, with its middle held. A reconstruction may have been missed.", "The remaining notes are on the crystal's structure and ground state.", "The gap in r²SCAN+rVV10 is typically 20 to 30% too narrow, by our tests."], "values": {"surface_energy_J_per_m2": 0.82, "ionisation_energy_eV": 3.03, "electron_affinity_eV": 1.46, "ionisation_energy_hse06_eV": 3.23, "electron_affinity_hse06_eV": 1.23, "gap_at_face_eV": 1.44, "filled_surface_states_above_valence_top_eV": 0.13, "tensile_surface_stress_averaged_over_directions_N_per_m": 0.6, "outer_atoms_move_out_from_slab_middle_A": {"Ba": -0.26}}, "structure": {"cell": {"a": 7.264, "b": 11.532, "c": 11.602}, "sites": [["Ba", "4c", 0.0963, 0.25, 0.2341], ["Ba", "8d", 0.0784, 0.0772, 0.8614], ["Al", "8d", 0.0582, 0.125, 0.536], ["P", "4c", 0.3074, 0.25, 0.4721], ["P", "4c", 0.4096, 0.25, 0.8308], ["P", "8d", 0.1531, 0.5568, 0.6128]], "relaxed_in": "r²SCAN+rVV10", "starting_structure": "a calculated one from the Materials Project", "slab": {"atoms": 72, "thickness_A": 23.2, "surface_cell": {"a": 7.26, "b": 11.53, "gamma": 90.0}}}, "ground_state": {"method": "r²SCAN+rVV10", "program": "dft", "energy_above_hull_meV_per_atom": 0, "magnetic_order": "none"}, "notes_on_the_results": {"notes": ["Another cut of this face gives 0.91 J/m².", "The remaining notes are on the crystal's structure and ground state.", "An estimate puts this formula's other structure higher. It rests on a stored DFT result in the DFT code's r²SCAN, shifted by a fit to the scale of the DFT code's r²SCAN+rVV10. Only the shift depends on a structure that a learned potential relaxed."]}, "run_times": {"this_property": ["The learned potential PET-OMat, first guess at the structure, which DFT may not use (36 atoms): 11 s on 4 vCPUs (AMD EPYC).", "The learned potential PET-OMat, screening and relaxations of candidate slabs, 4 runs: from 51 s (at most 128 atoms, 1 face) to 7.9 min (at most 128 atoms, 13 faces) on 16 vCPUs, summing to 12 min.", "r²SCAN+rVV10 relaxation in a fixed cell, 10 runs (cell with vacuum): from 25 s (36 atoms, 6 k-points, 5 steps) to 90 s (108 atoms, 4 k-points, 6 steps) on 16 vCPUs (AMD EPYC), summing to 7.6 min.", "r²SCAN+rVV10 single point, 17 runs: from 12 s (36 atoms, 18 k-points) to 64 s (108 atoms, 6 k-points, cell with vacuum) on 16 vCPUs (AMD EPYC), summing to 8.2 min.", "r²SCAN+rVV10 single point (36 atoms, 4 k-points, cell with vacuum): 35 s on 4 vCPUs (AMD EPYC).", "r²SCAN+rVV10 single point with band energies, 7 runs: from 9 s (36 atoms, 12 k-points, bands at 1 k-point) to 2.4 min (108 atoms, 6 k-points, bands at 14 k-points, cell with vacuum) on 16 vCPUs (AMD EPYC), summing to 11 min.", "HSE06 single point with band energies (36 atoms, 8 k-points, bands at 1 k-point): 32 s on 32 vCPUs (AMD EPYC).", "HSE06 single point, 5 runs (cell with vacuum): from 39 s (36 atoms, 4 k-points) to 1.9 min (72 atoms, 2 k-points) on 16 vCPUs (AMD EPYC), summing to 6.8 min.", "Together these used 12 vCPU-hours.", "These runs were for 5 cuts of its faces together."]}}